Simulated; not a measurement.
{"formula": "V4ZnC2Sb", "space_group": "P-6m2", "property": "magnetic moments under pressure", "method": {"name": "r²SCAN, from cells of slightly less and more volume with the shape and atoms relaxed, at 0 K", "program": "dft", "known_error": "In our tests of r²SCAN on three strongly magnetic metals, the net moment's fall with pressure was within 12% of the measured one in two of them, but three times too small in YFe₂, and in 29 crystals whose d ln m/d ln V was 1 or more, another meta-GGA found no magnetic order in half, and typically differed by a factor of two in the rest."}, "notes": ["The values leave out spin–orbit coupling.", "The remaining notes are on the crystal's structure and ground state.", "r²SCAN can give a metal moments that are too large, or that the real one lacks, and can choose the wrong order."], "values": {"log_moment_slope_with_log_volume": 4.76, "hydrostatic_bulk_modulus_GPa": 152}, "structure": {"cell": {"a": 3.045, "c": 12.72}, "sites": [["V", "2g", 0, 0, 0.3291], ["V", "2h", "1/3", "2/3", 0.166], ["Zn", "1a", 0, 0, 0], ["C", "2i", "2/3", "1/3", 0.2452], ["Sb", "1d", "1/3", "2/3", 0.5]], "relaxed_in": "r²SCAN", "starting_structure": "a calculated one from the Open Quantum Materials Database"}, "ground_state": {"method": "r²SCAN", "program": "dft", "energy_above_hull_meV_per_atom": 123, "magnetic_order": "antiferromagnetic"}, "notes_on_the_results": {"notes": ["With 2% less and more volume (steps of 0.02 in ln V), and the shape and atoms relaxed, in the same magnetic order, the pressure changes by +3.21 and −2.88 GPa, which is a bulk modulus of 152 GPa. Each 1% of volume changes a by 0.31% and c by 0.39%.", "The integral of the spin density's size, which is 0.40 μB per atom, changes by −9.26% when squeezed and by +9.77% when stretched, so d ln m/d ln V is 4.76."]}, "run_times": {"this_property": ["r²SCAN relaxation in a fixed cell, 8 runs (16 atoms, 512 k-points, spin-polarised): from 53 s (2 steps) to 2.5 min (4 steps) on 16 vCPUs (Intel Xeon), summing to 13 min."]}}